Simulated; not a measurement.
{"formula": "La3NiCu2", "space_group": "Pnma", "property": "relaxed structure and formation energy", "method": {"name": "r²SCAN", "program": "dft", "known_error": "On alloys and other crystals with few anions or none in our tests, it missed measured formation enthalpies by 0.05 eV per atom and volumes by 1.5% on average. Its competing phases and elements may have used any of our builds. Put on one zero, their energies agreed within 0.13 meV per atom in nine of ten, but about one magnetic run in fifty ended in another state."}, "notes": ["DFT took every step of the relaxation. No distortion of lower symmetry was looked for, except any that an order of spins or orbitals brings, so the crystal may be unstable against one.", "The hull is built from a list of measured and predicted phases of these elements, in the same method. Most of those were relaxed by a learned potential and then loosely by DFT, which in a few left the potential's cell as it was.", "In our tests the cohesive energies of 22 transition metals missed by 0.4 eV per atom on average, and a compound carries its elements' errors in proportion.", "The states at the Fermi level are averaged over about 0.1 eV.", "A label such as La1 counts that element's sites, in the structure's order.", "The formation energy is relative to double hcp La, ferromagnetic fcc Ni and fcc Cu.", "Our list of phases has no other structure of this formula, so none was compared."], "structure": {"cell": {"a": 12.647, "b": 4.386, "c": 10.611}, "sites": [["La", "4c", 0.0609, 0.25, 0.1227], ["La", "4c", 0.2324, 0.25, 0.8008], ["La", "4c", 0.3935, 0.25, 0.0685], ["Ni", "4c", 0.1206, 0.25, 0.3728], ["Cu", "4c", 0.2878, 0.25, 0.5022], ["Cu", "4c", 0.4789, 0.25, 0.8053]], "relaxed_in": "r²SCAN", "before_relaxation": {"source": "a calculated one from the Alexandria database", "space_group": "Pnma", "cell": {"a": 12.26, "b": 4.392, "c": 11.033}, "sites": [["La", "4c", 0.0559, 0.25, 0.1257], ["La", "4c", 0.2287, 0.25, 0.8003], ["La", "4c", 0.3895, 0.25, 0.0646], ["Ni", "4c", 0.1208, 0.25, 0.372], ["Cu", "4c", 0.2936, 0.25, 0.5017], ["Cu", "4c", 0.4796, 0.25, 0.8086]]}}, "values": {"formation_energy_eV_per_atom": -0.167, "energy_above_hull_meV_per_atom": 36, "cohesive_energy_eV_per_atom": 4.21, "band_gap_eV": 0.0, "states_at_fermi_level_per_eV_per_atom": 0.92, "unenhanced_sommerfeld_coefficient_mJ_per_K2_per_mol_of_atoms": 2.17, "density_g_per_cm3": 6.8, "volume_Å3_per_atom": 24.53, "magnetic_order": "none", "dimensions_of_bonding": 3, "is_polar": false, "nearest_neighbours_Å": {"Ni–Cu": 2.52, "La–Ni": 2.76}, "neighbours": {"La1": "1 Ni at 2.76 Å, 4 Cu (2 at 2.97 and 2 at 3.18 Å) and 5 La (2 at 3.74 and 3 at 3.90 Å) [1 more Cu at 3.70 Å]", "La2": "2 Ni at 2.97 Å, 5 Cu at 3.07 to 3.40 Å and 5 La (1 at 3.49, 2 at 3.66 and 2 at 3.90 Å)", "La3": "3 Ni (1 at 2.94 and 2 at 3.02 Å), 5 Cu (1 at 2.99, 2 at 3.03 and 2 at 3.25 Å) and 6 La at 3.49 to 3.90 Å", "Ni": "3 Cu (1 at 2.52 and 2 at 2.63 Å) and 6 La at 2.76 to 3.02 Å", "Cu1": "1 Ni at 2.52 Å and 7 La (2 at 3.07, 2 at 3.18 and 3 at 3.25 Å)", "Cu2": "2 Ni at 2.63 Å (113° apart) and 7 La at 2.97 to 3.40 Å"}, "lowest_mixture_of_other_formulas": [{"formula": "LaCu2", "space_group": "P6/mmm", "share_of_atoms": 0.5, "formation_energy_eV_per_atom": -0.195, "structure_is_from": "the Materials Project"}, {"formula": "La7Ni3", "space_group": "P6_3mc", "share_of_atoms": 0.417, "formation_energy_eV_per_atom": -0.2, "structure_is_from": "the Materials Project"}, {"formula": "LaNi", "space_group": "Cmcm", "share_of_atoms": 0.083, "formation_energy_eV_per_atom": -0.264, "structure_is_from": "the Materials Project"}], "energy_above_that_mixture_meV_per_atom": 36}, "notes_on_the_results": {"notes": ["Started from a learned potential's guess instead, DFT ends with 20 of the 24 atoms over 0.15 Å from the places that are given, by up to 0.31 Å for La, in a cell that is strained by up to 11%, and with other spins. That is 21 meV higher for all 24 atoms together, though on another k-mesh.", "The relaxed crystal is itself among the listed phases, one from Alexandria.", "No lower state came from starting with parallel or opposed spins."]}, "run_times": {"relaxation_and_ground_state": ["The learned potential PET-OMat, first guess at the structure, which DFT may not use (24 atoms): 8 s on 4 vCPUs (AMD EPYC).", "r²SCAN single point, 3 runs (24 atoms): from 43 s (48 k-points, light settings) to 3.1 min (20 k-points, spin-polarised) on 4 vCPUs (Intel Xeon), summing to 5.8 min.", "r²SCAN single point, 38 runs: from 11 s (24 atoms, 90 k-points, light settings) to 4.1 min (48 atoms, 45 k-points, spin-polarised, light settings) on 16 vCPUs, summing to 50 min.", "r²SCAN relaxation, 4 runs (24 atoms): from 13 s (36 k-points, 5 steps) to 5.1 min (84 k-points, spin-polarised, 9 steps) on 16 vCPUs, summing to 6.5 min.", "r²SCAN single point with band energies (24 atoms, 84 k-points, bands at 102 k-points): 87 s on 16 vCPUs (Intel Xeon).", "Together these used 16 vCPU-hours."]}}